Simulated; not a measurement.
{"formula": "PbCdO3", "space_group": "Pnma", "property": "Seebeck coefficient against doping and temperature", "of": {"carriers": "electrons"}, "method": {"name": "Boltzmann equation at a constant relaxation time, on HSE06's bands with spin–orbit coupling, as our own script fitted them to its levels and r²SCAN's", "program": "The DFT code and BoltzTraP2 26.3.1", "known_error": "In our tests on 16 doped crystals with gaps under 1 eV in r²SCAN, it missed 66 measured coefficients by 20 μV/K in the median, and nine in ten by under 70."}, "notes": ["BoltzTraP2 interpolated the bands from 143 k-points that symmetry leaves distinct, and misses further points near the edges by about 5 meV.", "Each mass is that of one parabolic band with as many electrons and the same conductivity or Seebeck coefficient. Those are of the electrons alone, and count the undoped crystal's own among them.", "The values without an axis are for grains of all orientations side by side.", "While one sign of carrier conducts, the coefficient depends on how the relaxation time changes with energy, and not on its length. The second set of values has scattering in proportion to the density of states, which in doped crystals missed measurements by more, nearly always falling short, and sometimes had the wrong sign.", "The highest power factor is sought among the dopings of 10¹⁷ to 10²¹ per cm³ that give the coefficient the carriers' own sign, and leave the Fermi level within 0.5 eV of the gap.", "Doping only moves the Fermi level in the static crystal's bands, which is crude at 10²¹ per cm³. Phonon drag and polarons are left out, and whether the crystal can be so doped or so heated isn't calculated.", "The remaining notes are on the crystal's structure and ground state.", "The gap of an oxide of Zn, Cd, In or tetravalent Sn in r²SCAN is often half the real one."], "caution": "Some of these results are doubtful; see the notes after them.", "structure": {"cell": {"a": 5.763, "b": 8.224, "c": 5.644}, "sites": [["Pb", "4a", 0, 0, 0], ["Cd", "4c", 0.0494, 0.25, 0.4902], ["O", "4c", 0.4245, 0.25, 0.6274], ["O", "8d", 0.1881, 0.5698, 0.684]], "relaxed_in": "r²SCAN", "starting_structure": "a calculated one from the Materials Cloud three-dimensional crystals database, as copied in the data set Massive Atomic Diversity"}, "values": {"net_doping_per_cm3": [1e+18, 1e+19, 1e+20, 1e+21], "seebeck_coefficient_microvolt_per_K": {"300 K": [-251, -93, -25, null], "600 K": [-342, -161, -50, null], "900 K": [-356, -210, -73, null]}, "seebeck_coefficient_with_scattering_by_density_of_states_microvolt_per_K": {"300 K": [-203, -57, -9, null], "600 K": [-287, -112, -19, null], "900 K": [-314, -154, -32, null]}, "seebeck_coefficient_by_axis_microvolt_per_K": {"a": {"300 K": [-251, -93, -25, null], "600 K": [-342, -162, -50, null], "900 K": [-353, -210, -74, null]}, "b": {"300 K": [-250, -92, -24, null], "600 K": [-340, -160, -49, null], "900 K": [-361, -208, -72, null]}, "c": {"300 K": [-253, -94, -25, null], "600 K": [-343, -162, -50, null], "900 K": [-354, -211, -74, null]}}, "conductivity_over_relaxation_time_1e18_per_ohm_m_s": {"300 K": [0.18, 1.7, 13, null], "600 K": [0.17, 1.6, 13, null], "900 K": [0.22, 1.5, 12, null]}, "conductivity_over_relaxation_time_by_axis_1e18_per_ohm_m_s": {"a": {"300 K": [0.17, 1.5, 12, null], "600 K": [0.15, 1.5, 12, null], "900 K": [0.2, 1.4, 12, null]}, "b": {"300 K": [0.21, 1.9, 14, null], "600 K": [0.19, 1.8, 14, null], "900 K": [0.24, 1.7, 14, null]}, "c": {"300 K": [0.17, 1.6, 13, null], "600 K": [0.16, 1.6, 12, null], "900 K": [0.21, 1.5, 12, null]}}, "undoped_seebeck_coefficient_microvolt_per_K": {"600 K": -545, "900 K": -368}, "undoped_seebeck_coefficient_with_scattering_by_density_of_states_microvolt_per_K": {"600 K": -605, "900 K": -370}, "undoped_seebeck_coefficient_by_axis_microvolt_per_K": {"a": {"600 K": -511, "900 K": -355}, "b": {"600 K": -604, "900 K": -389}, "c": {"600 K": -512, "900 K": -358}}, "undoped_conductivity_over_relaxation_time_1e18_per_ohm_m_s": {"600 K": 0.0044, "900 K": 0.12}, "undoped_conductivity_over_relaxation_time_by_axis_1e18_per_ohm_m_s": {"a": {"600 K": 0.0041, "900 K": 0.11}, "b": {"600 K": 0.0047, "900 K": 0.13}, "c": {"600 K": 0.0043, "900 K": 0.11}}, "undoped_carriers_of_each_sign_per_cm3": {"600 K": 2.4e+16, "900 K": 7e+17}, "fermi_level_above_the_conduction_band_bottom_eV": {"300 K": [0.0, 0.1, 0.43, null], "600 K": [-0.07, 0.08, 0.42, null], "900 K": [-0.14, 0.04, 0.41, null]}, "conductivity_mass_in_electron_masses": {"300 K": [0.16, 0.17, 0.22, null], "600 K": [0.17, 0.18, 0.22, null], "900 K": [0.18, 0.18, 0.23, null]}, "seebeck_mass_in_electron_masses": {"300 K": [0.15, 0.15, 0.18, null], "600 K": [0.15, 0.16, 0.18, null], "900 K": [0.16, 0.16, 0.18, null]}, "highest_power_factor_over_relaxation_time_1e10_W_per_m_K2_s": {"300 K": 1.5, "600 K": 4.3, "900 K": 7.7}, "doping_at_that_power_factor_per_cm3": {"300 K": 5e+18, "600 K": 2e+19, "900 K": 3e+19}, "seebeck_coefficient_at_that_power_factor_microvolt_per_K": {"300 K": -134, "600 K": -134, "900 K": -133}, "gap_of_these_bands_eV": 0.8}, "ground_state": {"method": "r²SCAN", "program": "dft", "energy_above_hull_meV_per_atom": 26, "magnetic_order": "none"}, "notes_on_the_results": {"notes": ["The bands are r²SCAN's, corrected by a fit to HSE06's own levels at 62 k-points. Near the edges the fit misses a point that is left out of it by about 20 meV, on average.", "The bands have a gap of 0.80 eV, against a gap of 0.18 eV in r²SCAN with spin–orbit coupling. HSE06 was made self-consistent on a thin k-mesh, which can widen a narrow gap by about 0.05 eV.", "Within 0.3 eV of their bottom, the conduction bands have minima at Γ (one valley). Near the valence band's top the fit misses one of HSE06's own levels by 81 meV.", "The undoped crystal's own electrons and holes change the coefficient by 10 μV/K or more up to 10¹⁸ per cm³ at 900 K, and the second set's often at heavier doping and lower temperature too. Those values hang on the gap, and on giving electrons and holes the same relaxation time.", "The undoped values hang on the gap, and the coefficient above all on the assumption that electrons and holes have the same relaxation time. At 600 K they hold only for a perfect crystal, since a real one's defects can outnumber so few carriers. At 300 K the gap is too wide for the sums to give them.", "A null Seebeck coefficient at one doping is where the Fermi level would lie over 0.5 eV beyond the gap, which wasn't calculated.", "The remaining notes are on the crystal's structure and ground state.", "The crystal lies 26 meV per atom above another structure of this formula, one built by analogy with a form of CdSnO₃, in space group R-3."]}, "run_times": {"this_property": ["r²SCAN+SOC single point with band energies, 7 runs (20 atoms, 72 k-points): from 13 s (bands at 8 k-points) to 35 s (bands at 25 k-points) on 16 vCPUs, summing to 2.8 min.", "Gaussian-process model of a hybrid's correction to the bands, 5 runs: 1 to 3 s each on 4 vCPUs (Intel Xeon), summing to 10 s.", "HSE06+SOC single point with band energies, 8 runs (20 atoms, 18 k-points, light settings): from 37 s to 2.6 min (both of those: bands at 6 k-points) on 32 vCPUs, summing to 14 min.", "BoltzTraP2, band interpolation and Boltzmann transport (20 atoms, 17 bands, 143 irreducible k-points): 11 s on 4 vCPUs (Intel Xeon).", "BoltzTraP2, band interpolation and search for valleys (20 atoms, 17 bands, 143 irreducible k-points): 7 s on 4 vCPUs (Intel Xeon).", "Together these used 8.3 vCPU-hours."]}}